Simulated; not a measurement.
{"formula": "BaRh3Cu2", "space_group": "P6/mmm", "property": "electric field gradients and quadrupole couplings", "method": {"name": "r²SCAN", "program": "dft", "known_error": "In our tests on 74 crystals, none a known magnet or with a U, 83 quadrupole couplings lay typically 10% from the measured ones, but small ones can be far off, and in four salts with nearly degenerate d orbitals Fe's Mössbauer splittings were mostly 1.6 to 3 times too large."}, "notes": ["The gradients are for atoms at rest. Vzz is the tensor's principal value of largest size. A coupling is the size of eQVzz/h, for the isotope's tabulated quadrupole moment Q (Stone, IAEA, INDC(NDS)-0833, 2021).", "The gradients are those of the magnetic state, whose order, uneven filling of the orbitals or slight distortion can give a site a gradient or an asymmetry that the structure's symmetry forbids. Where it makes a site's atoms differ, the largest is given. An NQR line leaves out the hyperfine field of that order, which would split it.", "The remaining notes are on the crystal's structure and ground state.", "r²SCAN can give a metal moments that are too large, or that the real one lacks, and can choose the wrong order."], "caution": "Some of these results are doubtful; see the notes after them.", "structure": {"cell": {"a": 5.422, "c": 4.088}, "sites": [["Ba", "1a", 0, 0, 0], ["Rh", "3g", 0.5, 0, 0.5], ["Cu", "2c", "1/3", "2/3", 0]], "relaxed_in": "r²SCAN", "starting_structure": "a calculated one from the Alexandria database"}, "values": {"sites": {"Ba": {"Vzz_1e21_V_per_m2": 5.38, "asymmetry": 0.0, "isotope": "137Ba", "quadrupole_coupling_size_MHz": 30.7, "highest_NQR_line_MHz": 15.4}, "Rh": {"Vzz_1e21_V_per_m2": -3.93, "asymmetry": 0.35}, "Cu": {"Vzz_1e21_V_per_m2": -3.76, "asymmetry": 0.0, "Vzz_axis": "along c", "isotope": "63Cu", "quadrupole_coupling_size_MHz": 20.0, "highest_NQR_line_MHz": 10.0}}}, "ground_state": {"method": "r²SCAN", "program": "dft", "energy_above_hull_meV_per_atom": 46, "magnetic_order": "antiferromagnetic"}, "notes_on_the_results": {"notes": ["By Löwdin's projections, Cu's d orbitals hold 9.68 electrons, and dxy + dx²−y² − (dxz + dyz)/2 − dz² is +0.09, with z along the axis of Vzz. These counts move charge from anions to cations, so they compare only between sites with like neighbours, and to about 0.03 electron. A positive imbalance makes Vzz more positive, but uneven p orbitals, which aren't counted, often outweigh it.", "At Ba and Rh, a coarser mesh of k-points may change the gradient by up to a quarter, or by 0.04 × 10²¹ V/m² where it is small.", "The remaining notes are on the crystal's structure and ground state.", "The ground state leaves out spin–orbit coupling, which is strong on Rh, and can change or remove the moments, and with them the order and any gap."]}, "run_times": {"this_property": ["r²SCAN single point with electric field gradients, 2 runs (12 atoms, spin-polarised): 18 s (486 k-points) and 29 s (1,152 k-points) on 16 vCPUs (AMD EPYC).", "r²SCAN single point (12 atoms, 486 k-points, spin-polarised): 22 s on 16 vCPUs (AMD EPYC).", "Together these used 18 vCPU-minutes."]}}